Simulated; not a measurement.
{"title": "Selective deposition: binding and first reactions of Ru(EtCp)₂ [bis(ethylcyclopentadienyl)ruthenium] on TiN(111), with a full layer of O in the places of the next N, and H on one O in three", "notation": "A star marks what is bound to the surface. EtCp is ethylcyclopentadienyl.", "series": [{"series": "Selective deposition: Ru(EtCp)₂ [bis(ethylcyclopentadienyl)ruthenium] on each surface", "what_changes": "the surface"}, {"series": "Selective deposition: each precursor on TiN(111), with a full layer of O in the places of the next N, and H on one O in three", "what_changes": "the precursor"}], "method": {"slab": "The slab was cut from the bulk crystal, with 7 atomic layers, of which 4 are Ti. The lowest 3 are held at the bulk's places. A held layer of O covers its back. For this record DFT relaxed all but the 48 held atoms of the slab's 112 (Ti₄₈N₃₆H₄O₂₄), in a periodic cell of 10.35 by 10.35 Å at 120° (0.93 nm²) that is 32.5 Å high.", "dft": "Plane-wave PAW DFT, with a cutoff of 540 eV (around which the plane waves fade out), a 3×3 mesh of k-points shifted from Γ by 0.5 and 0.5 of a step, Gaussian smearing of 0.2 eV and a dipole correction. Each gas is one molecule in a box, at the same cutoff. Structures were converged on r²SCAN+rVV10's own forces, to 0.03 eV/Å unless a doubt says otherwise, by our optimiser, in which a learned potential only chooses the next point. Each energy is then a single point with a search for lower electronic states, magnetic ones included. The values in optB88-vdW, rev-vdW-DF2 and RPBE are such single points on r²SCAN+rVV10's structures, and not those methods' own minima or saddles. RPBE has no dispersion term, so can put a state that dispersion binds, as it does a large adsorbed molecule, far too high.", "search_for_poses": "Poses of the whole molecule were proposed by the learned potential PET-MAD-S 1.6.0 and another learned potential, from 240 starts and by brief heating. DFT relaxed 6 of the lowest. The bound state is the lowest that stayed whole, of those and of the reactions' own starts, and a lower one may exist.", "search_for_reactions": "The sorts of reaction were chosen by rule, from the molecule's groups and the face's sites. Each was searched with the potential PET-MAD (PET-MAD-S 1.6, learned from r²SCAN without spin), with D3(BJ) added, from many docked starts at a few sites of each kind and from the lowest poses, by climbing from half-made bonds and by driving them. DFT followed the likeliest paths of the likeliest sorts, going by their tops and by how firmly their products are held. A product is its own path's, and a lower one may lie at another site. A saddle has a negative curvature in DFT, and was followed down on both sides. No barrier was searched for between the gas, the bound state and a path's own start. A lower path, or another reaction altogether, may exist.", "warnings": "The optimiser's points go through the program's interface for dynamics, which can warn of a trajectory's energy whenever the search jumps to an unrelated structure. A real change of electronic state at a given structure shows against its single point, and is then listed as a doubt.", "states": "All of these are r²SCAN+rVV10's, unless a key names another method. An atom's number is its place in the cell, and a bonded neighbour is any atom within about 1.3 times the sum of the covalent radii, which at a saddle can be a mere contact. Energies count from the surface before the step, with any arriving gas far away. An imaginary wavenumber is from DFT's curvature along a direction that the optimiser's model gave, so its size is a lower limit. Where a molecule has no bound empty level, its LUMO is a state of its box. A d band's centre is taken from 10 eV below the Fermi level to 5 eV above. The dipole is the whole cell's, and is positive where its positive end is on top. Lists of vibrations hold the other atoms still, and so can give a smaller imaginary one. Positions are those of the molecule and the atoms that hold it, with the vacuum along +z."}, "known_errors": ["This method's transition states missed our check against measurements: r²SCAN+rVV10 put 18 of 19, mostly of small molecules on silicon and metals, lower against the gas than experiments do, and was off by 0.38 eV on average (76% of their mean size, or 3.7 decades in a rate at 250 °C), and rev-vdW-DF2 by 0.30 eV (59%). A second check judged r²SCAN+rVV10's mean errors by pass marks that we fixed beforehand. Its measurements are mostly of small molecules, and its desorptions mostly of weakly bound ones, near 200 K. The 55 free-energy barriers to desorption from metals were 22% off, mostly too high, which passes, but is no better than guessing one value for all (rev-vdW-DF2 was 30% off, mostly too low, and misses). Without Au and Ag r²SCAN+rVV10's error is 32%, which would miss. The 31 on bare oxides and graphite were 18% off, which passes (rev-vdW-DF2 was 29% off, and misses). The 20 prefactors of desorption were 1.5 decades off, mostly too high, which only just passes, but is no better than guessing one value for all. The 16 free-energy barriers to a first reaction on metals were 26% off, mostly too low, which misses (rev-vdW-DF2 was 26% off, mostly too low, and misses). The 14 free-energy barriers to a layer's decomposition on metals were 51% off, mostly too high, which misses, and is no better than guessing one value for all (rev-vdW-DF2 was 50% off, and misses). The worst was four times too high, in a perfect layer that left its fragments no free site, and 3 more layers gave no value. The 10 chances that a precursor reacts at a collision were 4.2 decades off, too high in 8, which misses, and is no better than guessing one value for all (rev-vdW-DF2 was 4.0 decades off, too high in 8, and misses). About half of those references are our estimates from the dose that saturates a face, whereas the calculation is for its best site. The 12 chances that H₂ or CH₄ reacts at a collision with a metal were 1.6 decades off, too high in 12, which passes (rev-vdW-DF2 was 1.0 decades off, too high in 10, and passes). The 43 full layers' densities were 27% off, which misses. On metals the outcome was right for 42 of 43 molecules that react on heating, and 18 of 27 that leave whole, which misses. Another 5 of its slowest cases hadn't ended. No rate was checked for a precursor of Mo, Ru or Hf, on a native oxide, or for any precursor on a layer.", "In r²SCAN+rVV10, 39 bound states moved by 0.02 eV on average (1% of the binding), and by 0.2 eV at most. The tops of 34 fastest reactions moved by 0.11 eV (11% of the barrier): four were lower by 0.1 to 0.5 eV, and three were higher, the worst by 0.8 and 1.2 eV. Once a slower reaction's top fell by 0.5 eV, which made it the fastest. Both searches share their potentials and their rules for sites, so they can miss the same path.", "Outside the rates, energies are electronic ones, extrapolated to no smearing, with no zero-point, thermal or entropy terms and no spin–orbit coupling. They hold for this slab and coverage, and the slab's size wasn't varied for this case.", "The face is one ideal slab, without steps, defects or impurities other than any that its description names, and it carries one such molecule in each cell.", "These are calculated steps on ideal slabs, and no forecast of whether or where a film grows, even where the methods agree. A rule that we built on such steps called 22 of 50 published cases of selective deposition rightly (44%), where always saying “no selectivity” gets 25.", "Our oxidised TiN ends in a closed, ordered layer, in which each O is bonded to three Ti, with no terminal OH or open Ti. In r²SCAN+rVV10 at 250 °C, eight inhibitors reacted 3 to 26 decades more slowly on it than on our amorphous TiO₂, so a real, disordered oxide on TiN may be far more reactive."], "doubts": ["The full, ordered layer is an idealised ending.", "Some of these results are doubtful; see the notes after them."], "binding": {"value": {"quantity": "adsorption energy, which is negative where it binds. With its sign turned it's the barrier to desorption, if none lies in the way of adsorption", "eV": {"r²SCAN+rVV10": -1.3, "optB88-vdW": -1.44, "rev-vdW-DF2": -1.13, "RPBE": 0.26}, "agreement": "The slab's 3 methods with dispersion agree on the sign, and span 0.31 eV, or 24% of r²SCAN+rVV10's value. RPBE, without dispersion, has the opposite sign to r²SCAN+rVV10."}, "relaxed_poses_above_the_lowest_in_r²SCAN+rVV10_eV": "0.00, 0.04, 0.04, 0.07, 0.08, 0.15. These are the relaxations' own energies, before any search for a lower magnetic state.", "shortest_distances_Å": {"its Ru to the face's H": 2.65}, "states": {"the surface alone": {"bonded_neighbours_Å": {"Ti77": "O87 1.97, O91 1.97, O85 2.13, N65 2.03, N61 2.12, N64 2.12", "H86": "O85 0.96"}, "bader_charges_e": {"Ti77": 2.0, "H86": 0.61}, "work_function_eV": 3.53, "d_band_centres_from_the_fermi_level_eV": {"Ti77": 0.62}, "dipole_e_Å": 1.23}, "the free molecule": {"bonded_neighbours_Å": {"Ru113": "10 C at 2.18 to 2.19", "H121": "C114 1.08"}, "bader_charges_e": {"Ru113": 0.66, "H121": 0.04}, "homo_lumo_gap_eV": {"r²SCAN+rVV10": 4.27}}, "the bound molecule": {"bonded_neighbours_Å": {"Ti77": "O91 1.97, O87 1.98, O85 2.12, N65 2.04, N61 2.11, N64 2.11", "H86": "O85 0.98", "Ru113": "10 C at 2.17 to 2.20", "H121": "C114 1.08"}, "bader_charges_e": {"Ti77": 1.99, "H86": 0.61, "Ru113": 0.63, "H121": 0.08, "sum over the atoms from the gas": 0.04}, "work_function_eV": 3.42, "dipole_e_Å": 1.28}}, "vibrations": {"method": "r²SCAN+rVV10, harmonic, with imaginary wavenumbers written as negative", "moving_atoms": "C14H18Ru", "zero_point_energy_less_the_reactants_eV": 0.03, "wavenumbers_per_cm": [3231, 3230, 3215, 3215, 3203, 3202, 3196, 3195, 3097, 3094, 3084, 3083, 3034, 3033, 3009, 3008, 2979, 2978, 1500, 1498, 1494, 1490, 1487, 1479, 1469, 1468, 1416, 1416, 1404, 1400, 1395, 1394, 1379, 1375, 1335, 1332, 1285, 1285, 1253, 1251, 1220, 1218, 1093, 1092, 1085, 1079, 1070, 1068, 1057, 1055, 1034, 1031, 991, 991, 926, 924, 913, 908, 885, 878, 864, 857, 839, 832, 824, 822, 794, 793, 646, 640, 619, 616, 602, 594, 473, 467, 425, 417, 397, 396, 370, 340, 293, 268, 246, 236, 196, 166, 130, 97, 76, 73, 69, 63, 58, 57, 48, 21, 18]}, "positions_Å": "N61 6.90 8.95 13.07; N64 9.47 7.46 13.06; N65 9.49 10.46 13.06; Ti77 8.65 9.01 14.24; O85 7.76 7.47 15.39; H86 7.76 7.48 16.38; O87 7.76 10.45 15.26; O91 10.35 8.96 15.25; Ru113 7.75 7.49 19.02; C114 9.00 9.01 18.05; C115 8.64 9.47 19.36; C116 7.90 10.73 19.69; C117 6.95 11.19 18.59; C118 9.17 8.52 20.29; C119 9.86 7.50 19.57; C120 9.75 7.80 18.18; H121 8.75 9.52 17.13; H122 7.36 10.59 20.62; H123 8.64 11.52 19.88; H124 7.48 11.41 17.66; H125 6.43 12.10 18.89; H126 6.21 10.41 18.37; H127 9.07 8.57 21.37; H128 10.36 6.64 19.99; H129 10.15 7.22 17.36; C130 6.51 5.97 18.04; C131 6.88 5.51 19.34; C132 7.61 4.24 19.66; C133 8.56 3.78 18.57; C134 6.34 6.44 20.28; C135 5.65 7.47 19.57; C136 5.76 7.18 18.17; H137 6.76 5.48 17.11; H138 8.15 4.37 20.60; H139 6.87 3.45 19.85; H140 9.30 4.56 18.36; H141 8.03 3.58 17.63; H142 9.08 2.87 18.87; H143 6.44 6.38 21.36; H144 5.14 8.32 20.00; H145 5.35 7.77 17.36"}, "reactions": [{"sort": "exchange of its EtCp with the face's O–H", "equation": "O–H* + Ru(EtCp)₂ → O–Ru(EtCp)* + EtCpH", "reacting_bonds": {"where_the_path's_search_began": "at an OH bonded to three Ti, with that group's own hydrogen", "bonds_to_form": ["H86–C114", "Ru113–O85"], "bonds_to_break": ["O85–H86"], "bonds_free_to_break_or_stay": ["Ru113–C114", "Ru113–C115", "Ru113–C118", "Ru113–C119", "Ru113–C120"]}, "outcome": "One saddle was found on the path.", "doubts": ["Some of these results are doubtful; see the notes after them."], "values": [{"quantity": "barrier, from the bound molecule to the highest saddle", "eV": {"r²SCAN+rVV10": 2.23, "optB88-vdW": 2.0, "rev-vdW-DF2": 2.18, "RPBE": 2.42}, "agreement": "The slab's 3 methods with dispersion span 0.23 eV, or 10% of r²SCAN+rVV10's value."}, {"quantity": "energy of the highest saddle, from the reactants apart", "eV": {"r²SCAN+rVV10": 0.93, "optB88-vdW": 0.56, "rev-vdW-DF2": 1.05, "RPBE": 2.69}, "agreement": "The slab's 3 methods with dispersion agree on the sign, and span 0.49 eV, or 53% of r²SCAN+rVV10's value. RPBE, without dispersion, has the same sign as r²SCAN+rVV10."}, {"quantity": "reaction energy with all the products on the surface, from the reactants apart", "eV": {"r²SCAN+rVV10": 0.57, "optB88-vdW": 0.23, "rev-vdW-DF2": 0.71, "RPBE": 2.53}, "agreement": "The slab's 3 methods with dispersion agree on the sign, and span 0.48 eV, or 84% of r²SCAN+rVV10's value. RPBE, without dispersion, has the same sign as r²SCAN+rVV10."}, {"quantity": "reaction energy with the by-product in the gas, from the reactants apart", "eV": {"r²SCAN+rVV10": 0.97, "optB88-vdW": 0.78, "rev-vdW-DF2": 1.05, "RPBE": 1.6}, "agreement": "The slab's 3 methods with dispersion agree on the sign, and span 0.27 eV, or 28% of r²SCAN+rVV10's value. RPBE, without dispersion, has the same sign as r²SCAN+rVV10."}, {"quantity": "desorption energy of the by-product, which includes the surface's relaxation afterwards, with no barrier searched for", "eV": {"r²SCAN+rVV10": 0.4, "optB88-vdW": 0.56, "rev-vdW-DF2": 0.33, "RPBE": -0.93}, "agreement": "The slab's 3 methods with dispersion agree on the sign, and span 0.23 eV, or 58% of r²SCAN+rVV10's value. RPBE, without dispersion, has the opposite sign to r²SCAN+rVV10."}], "notes": ["Where two minima follow each other on the path, the saddle between them wasn't located. They can differ in conformation or in bonding."], "states": [{"state": "the path's start", "is": "a minimum", "energy_eV": -1.3, "lengths_Å": {"H86–C114": 2.59, "Ru113–O85": 3.63, "O85–H86": 0.98, "Ru113–C114": 2.2, "Ru113–C115": 2.19, "Ru113–C118": 2.17, "Ru113–C119": 2.18, "Ru113–C120": 2.19}, "bonded_neighbours_Å": {"O85": "H86 0.98, Ti76 2.12, Ti77 2.13, Ti73 2.13", "H86": "O85 0.98", "Ru113": "10 C at 2.17 to 2.20", "C114": "H121 1.08, C115 1.43, C120 1.43, Ru113 2.20", "C115": "C114 1.43, C118 1.43, C116 1.50, Ru113 2.19", "C118": "H127 1.08, C119 1.43, C115 1.43, Ru113 2.17", "C119": "H128 1.08, C120 1.43, C118 1.43, Ru113 2.18", "C120": "H129 1.08, C119 1.43, C114 1.43, Ru113 2.19"}, "bader_charges_e": {"O85": -1.33, "H86": 0.61, "Ru113": 0.63, "C114": -0.14, "C115": -0.1, "C118": -0.12, "C119": -0.12, "C120": -0.13, "sum over the atoms from the gas": 0.04}, "work_function_eV": 3.42, "dipole_e_Å": 1.28}, {"state": "intermediate 1", "is": "a minimum", "energy_eV": -0.14, "lengths_Å": {"H86–C114": 1.1, "Ru113–O85": 3.79, "O85–H86": 2.78, "Ru113–C114": 2.47, "Ru113–C115": 2.18, "Ru113–C118": 2.16, "Ru113–C119": 2.16, "Ru113–C120": 2.17}}, {"state": "the saddle", "is": "a saddle", "energy_eV": 0.93, "lengths_Å": {"H86–C114": 1.09, "Ru113–O85": 2.83, "O85–H86": 3.2, "Ru113–C114": 2.94, "Ru113–C115": 3.1, "Ru113–C118": 2.72, "Ru113–C119": 2.17, "Ru113–C120": 2.2}, "angles_deg": {"O85–H86–C114": 115, "Ru113–C114–H86": 86, "H86–O85–Ru113": 61, "C114–Ru113–O85": 82, "C115–Ru113–O85": 107, "C118–Ru113–O85": 131, "C119–Ru113–O85": 122, "C120–Ru113–O85": 85}, "imaginary_wavenumber_per_cm": 99, "bonded_neighbours_Å": {"O85": "Ti77 2.02, Ti76 2.03, Ti73 2.03", "H86": "C114 1.09", "Ru113": "C131 2.11, C134 2.13, C130 2.13, C119 2.17, C135 2.18, C136 2.19, C120 2.20", "C114": "H86 1.09, H121 1.10, C115 1.50, C120 1.52", "C115": "C118 1.36, C116 1.49, C114 1.50", "C118": "H127 1.08, C115 1.36, C119 1.46", "C119": "H128 1.08, C120 1.41, C118 1.46, Ru113 2.17", "C120": "H129 1.08, C119 1.41, C114 1.52, Ru113 2.20"}, "bader_charges_e": {"O85": -1.26, "H86": 0.07, "Ru113": 0.75, "C114": 0.01, "C115": -0.05, "C118": -0.07, "C119": -0.11, "C120": -0.15}, "work_function_eV": 2.46, "dipole_e_Å": 1.77}, {"state": "the path's end", "is": "a minimum", "energy_eV": 0.57, "lengths_Å": {"H86–C114": 1.09, "Ru113–O85": 2.25, "O85–H86": 3.33, "Ru113–C114": 3.18, "Ru113–C115": 3.58, "Ru113–C118": 3.15, "Ru113–C119": 2.26, "Ru113–C120": 2.22}, "bonded_neighbours_Å": {"O85": "Ti77 2.07, Ti76 2.08, Ti73 2.10, Ru113 2.25", "H86": "C114 1.09", "Ru113": "C135 2.12, C131 2.13, C134 2.16, C130 2.16, C136 2.16, C120 2.22, C119 2.26, O85 2.25", "C114": "H86 1.09, H121 1.10, C115 1.50, C120 1.51", "C115": "C118 1.35, C116 1.49, C114 1.50", "C118": "H127 1.08, C115 1.35, C119 1.47", "C119": "H128 1.08, C120 1.40, C118 1.47, Ru113 2.26", "C120": "H129 1.08, C119 1.40, C114 1.51, Ru113 2.22"}, "bader_charges_e": {"O85": -1.28, "H86": 0.07, "Ru113": 0.83, "C114": 0.02, "C115": -0.04, "C118": -0.05, "C119": -0.1, "C120": -0.15}, "work_function_eV": 2.63, "dipole_e_Å": 1.69}, {"state": "the surface after the step", "is": "a minimum", "lengths_Å": {"Ru113–O85": 2.21}, "bonded_neighbours_Å": {"O85": "Ti76 2.00, Ti77 2.01, Ti73 2.05, Ru113 2.21", "Ru113": "C136 2.09, C135 2.10, C134 2.11, C130 2.11, C131 2.13, O85 2.21, O91 2.21, O90 2.27"}, "bader_charges_e": {"O85": -1.27, "Ru113": 0.92}, "work_function_eV": 3.16, "dipole_e_Å": 1.42, "other_bonds_since_the_reactants": "O90–Ru113 and O91–Ru113 formed"}, {"state": "the leaving gas", "is": "a molecule of C₇H₁₀", "lengths_Å": {"H86–C114": 1.1}, "bonded_neighbours_Å": {"H86": "C114 1.10", "C114": "H86 1.10, H121 1.10, C120 1.50, C115 1.50", "C115": "C118 1.35, C116 1.49, C114 1.50", "C118": "H127 1.08, C115 1.35, C119 1.46", "C119": "H128 1.08, C120 1.35, C118 1.46", "C120": "H129 1.08, C119 1.35, C114 1.50"}, "bader_charges_e": {"H86": 0.02, "C114": 0.01, "C115": -0.04, "C118": -0.05, "C119": -0.04, "C120": -0.05}, "homo_lumo_gap_eV": {"r²SCAN+rVV10": 3.97}}], "vibrations_at_its_top": {"method": "r²SCAN+rVV10, harmonic, with imaginary wavenumbers written as negative", "moving_atoms": "C14H19O2Ru", "zero_point_energy_less_the_reactants_eV": -0.03, "wavenumbers_per_cm": [3245, 3232, 3214, 3199, 3191, 3176, 3165, 3109, 3102, 3089, 3084, 3053, 3037, 3029, 3012, 3007, 2979, 2969, 2930, 1603, 1497, 1494, 1489, 1479, 1477, 1471, 1465, 1445, 1417, 1407, 1405, 1399, 1397, 1372, 1369, 1327, 1324, 1301, 1276, 1274, 1246, 1242, 1211, 1196, 1141, 1087, 1084, 1079, 1073, 1067, 1061, 1053, 1026, 1013, 992, 966, 960, 934, 915, 906, 905, 885, 883, 871, 857, 839, 824, 814, 797, 792, 757, 643, 619, 606, 579, 555, 505, 490, 457, 432, 423, 408, 402, 397, 377, 373, 364, 357, 343, 320, 289, 239, 225, 213, 167, 162, 133, 107, 96, 82, 78, 74, 62, 50, 42, 28, 22, -132]}, "positions_Å": {"the saddle": "Ti73 -4.31 7.47 14.30; Ti76 -1.72 5.98 14.33; Ti77 -1.73 8.96 14.28; O85 -2.59 7.49 15.37; H86 -1.21 9.92 16.93; Ru113 -2.72 7.59 18.19; C114 -0.65 9.64 17.82; C115 -1.27 10.18 19.07; C116 -1.69 11.60 19.21; C117 -2.96 11.91 18.39; C118 -1.42 9.18 19.97; C119 -0.96 7.91 19.41; C120 -0.60 8.14 18.07; H121 0.37 10.03 17.66; H122 -1.86 11.84 20.26; H123 -0.88 12.26 18.86; H124 -2.81 11.70 17.33; H125 -3.24 12.96 18.49; H126 -3.78 11.29 18.75; H127 -1.84 9.29 20.96; H128 -0.70 7.04 20.00; H129 -0.03 7.46 17.45; C130 -3.89 5.84 17.86; C131 -3.16 5.73 19.09; C132 -2.21 4.64 19.47; C133 -1.42 4.07 18.30; C134 -3.64 6.80 19.95; C135 -4.64 7.54 19.24; C136 -4.80 6.94 17.96; H137 -3.73 5.22 16.99; H138 -1.54 5.01 20.25; H139 -2.80 3.84 19.95; H140 -0.86 4.86 17.79; H141 -2.09 3.63 17.56; H142 -0.73 3.31 18.65; H143 -3.29 7.01 20.95; H144 -5.14 8.42 19.59; H145 -5.41 7.32 17.16", "the surface after the step": "Ti73 -4.32 7.47 14.31; Ti76 -1.74 5.93 14.26; Ti77 -1.75 9.00 14.25; O85 -2.52 7.46 15.29; Ru113 -0.91 7.53 16.80; C130 -1.51 6.52 18.55; C131 -0.12 6.87 18.66; C132 1.03 5.95 18.93; C133 0.88 4.57 18.29; C134 -0.02 8.30 18.55; C135 -1.35 8.84 18.38; C136 -2.26 7.73 18.38; H137 -1.93 5.52 18.58; H138 1.95 6.42 18.58; H139 1.13 5.85 20.01; H140 0.83 4.68 17.21; H141 -0.02 4.07 18.65; H142 1.74 3.94 18.53; H143 0.90 8.87 18.57; H144 -1.61 9.87 18.23; H145 -3.32 7.79 18.18"}, "notes_on_the_results": {"doubts": ["O85–H86 parted between the path's start and intermediate 1, where no saddle was located, so the saddles given are those of other parts of the step.", "Intermediate 1 lies 1.16 eV above the path's start. No path up to it was converged, so a higher saddle may lie there.", "A lower electronic state turned up at intermediate 1, and was relaxed there. The path itself was followed in a higher one.", "In the saddle the molecule comes within 2.3 Å of its periodic image, so the values are those of a crowded layer."]}}], "other_sorts_that_were_searched": [{"sort": "scission of one of its C–H bonds", "equation": "Ru(EtCp)₂ → C₁₄H₁₇Ru* + H*, by C–H scission", "outcome": "The potential ranked it behind those above, so DFT didn't follow it."}], "rates": {"about": "Rates are by transition-state theory, from each named method's energies on r²SCAN+rVV10's structures, with a value for each temperature. The spread is the range of the methods' logarithms. rev-vdW-DF2 and optB88-vdW are close kin, so their agreement shows little. Gases are ideal, with their translation, rigid rotation, symmetry number and spin. Calculated vibrations are r²SCAN+rVV10's harmonic ones, of the whole molecule and of the surface's light atoms that it engages. A small imaginary one counts as real, and any under 50 cm⁻¹ is raised to that. Every site is taken to cover 0.2 nm², to match the calculated one, to ignore its neighbours and to trap each molecule that strikes it while it's empty. Desorption follows from that by detailed balance. “At once” marks a constant over kT/h, about 10¹³ s⁻¹, where this theory fails and no spread is given. A reaction's rate is how fast an unreacted site is converted for good, if that were its only reaction. A product can fall back until its by-product leaves, or until a further step uses it up, which is assumed to take a second. Only the time that a site spends unreacted is counted, so a rate can exceed that step's. The rate includes the wait for a molecule, so it can't exceed the collisions, and methods that all reach that limit may still differ on the barrier. Tunnelling, other conformers and a weakly bound molecule's free gliding are left out, so the spread isn't the whole error. These are single steps on an ideal face, and not rates of growth.", "celsius": [150, 250, 350, 450], "gas_pressure_Pa": 10, "log10_collisions_with_a_site_per_second": [4.2, 4.1, 4.1, 4.1], "the_whole_molecule": {"vibrations": "calculated", "entropy_of_adsorption_J_per_mol_K_at_250_C_and_1_bar": -187, "desorption": {"log10_prefactor_per_second_at_250_C": 17.7, "arrhenius_activation_energy_eV_at_250_C": {"r²SCAN+rVV10": 1.19, "rev-vdW-DF2": 1.01, "optB88-vdW": 1.33}, "log10_rate_constant_per_second": {"r²SCAN+rVV10": [3.5, 6.2, 8.0, 9.3], "rev-vdW-DF2": [5.6, 7.9, 9.4, 10.5], "optB88-vdW": [1.8, 4.9, 6.9, 8.4], "spread": [3.8, 3.0, 2.5, 2.1]}}, "log10_share_of_sites_taken_if_it_did_not_react": {"r²SCAN+rVV10": [-0.1, -2.1, -3.9, -5.3], "rev-vdW-DF2": [-1.4, -3.8, -5.3, -6.5], "optB88-vdW": [0.0, -0.8, -2.8, -4.3], "spread": [1.4, 3.0, 2.5, 2.2]}}, "reactions": [{"equation": "O–H* + Ru(EtCp)₂ → O–Ru(EtCp)* + EtCpH", "vibrations": "calculated", "over_its_transition_state_from_the_bound_molecule": {"log10_prefactor_per_second_at_250_C": 13.0, "arrhenius_activation_energy_eV_at_250_C": {"r²SCAN+rVV10": 2.19, "rev-vdW-DF2": 2.14, "optB88-vdW": 1.96}, "log10_rate_constant_per_second": {"r²SCAN+rVV10": [-13.1, -8.1, -4.7, -2.3], "rev-vdW-DF2": [-12.5, -7.6, -4.3, -1.9], "optB88-vdW": [-10.4, -5.9, -2.9, -0.7], "spread": [2.7, 2.2, 1.8, 1.6]}}, "log10_reverse_rate_constant_per_second": {"r²SCAN+rVV10": [8.8, 9.6, 10.1, 10.5], "rev-vdW-DF2": [9.1, 9.9, 10.3, 10.7], "optB88-vdW": [9.1, 9.8, 10.3, 10.7], "spread": [0.3, 0.3, 0.2, 0.2]}, "desorption_of_its_by_product": "at once", "log10_chance_that_a_colliding_molecule_reacts_before_it_leaves": {"r²SCAN+rVV10": [-16.6, -14.3, -12.8, -11.6], "rev-vdW-DF2": [-18.0, -15.5, -13.8, -12.5], "optB88-vdW": [-12.2, -10.8, -9.8, -9.1], "spread": [5.8, 4.7, 4.0, 3.4]}, "log10_rate_per_site_per_second": {"r²SCAN+rVV10": [-13.2, -10.2, -8.7, -7.6], "rev-vdW-DF2": [-13.9, -11.4, -9.7, -8.4], "optB88-vdW": [-10.4, -6.8, -5.7, -5.0], "spread": [3.5, 4.6, 4.0, 3.4]}}]}, "notes_on_the_results": {"doubts": ["The bound molecule comes within 2.5 Å of its periodic image, so its energy includes that contact."]}, "run_times": ["placing of the adsorbate's starts, by geometry alone: 5 s on 4 vCPUs (AMD EPYC).", "relaxations with a learned potential, and not DFT, 2 runs (145 atoms): 3 to 52 s each on one shared H100.", "anneals by molecular dynamics, and relaxations with a learned potential, and not DFT, 2 runs (128 to 145 atoms): 30 to 43 s each on one shared H100.", "search for poses with the learned potential PET-MAD-S 1.6.0 and D3 (145 atoms): 1,511 s on 16 vCPUs (AMD EPYC).", "r²SCAN+rVV10 relaxation, with the learned potential PET-MAD choosing the steps, 11 runs (112 to 145 atoms): 139 to 786 s each on 16 vCPUs (AMD EPYC).", "r²SCAN+rVV10 single point, with a search for lower electronic states, 10 runs (112 to 145 atoms): 655 to 1,832 s each on 16 vCPUs (AMD EPYC).", "r²SCAN+rVV10 relaxation of a molecule in the DFT code, with the learned potential PET-MAD choosing the steps, 2 runs (33 atoms): 48 to 336 s each on 16 vCPUs (AMD EPYC).", "r²SCAN+rVV10 single point of a molecule in the DFT code, with a search for lower electronic states (33 atoms): 36 s on 16 vCPUs (AMD EPYC).", "search for the step's paths with the learned potential PET-MAD and D3(BJ), 2 runs (145 atoms): 7,330 to 8,602 s each on 16 vCPUs (AMD EPYC).", "r²SCAN+rVV10 search for saddles and their ends in the DFT code, with the learned potential PET-MAD choosing the steps (145 atoms): 8,344 s on 16 vCPUs (AMD EPYC).", "r²SCAN+rVV10 relaxation, with the learned potential PET-MAD choosing the steps (145 atoms): 823 s on 32 vCPUs (AMD EPYC).", "r²SCAN+rVV10 single point, with a search for lower electronic states (145 atoms): 460 s on 32 vCPUs (AMD EPYC).", "r²SCAN+rVV10 relaxation of a molecule in the DFT code, with the learned potential PET-MAD choosing the steps (17 atoms): 24 s on 8 vCPUs (AMD EPYC).", "r²SCAN+rVV10 single point of a molecule in the DFT code, with a search for lower electronic states (17 atoms): 66 s on 8 vCPUs (AMD EPYC).", "rev-vdW-DF2 single point of a molecule in the DFT code, with a search for lower electronic states (33 atoms): 32 s on 16 vCPUs (AMD EPYC).", "optB88-vdW single point of a molecule in the DFT code, with a search for lower electronic states (33 atoms): 22 s on 16 vCPUs (AMD EPYC).", "RPBE single point of a molecule in the DFT code, with a search for lower electronic states (33 atoms): 24 s on 16 vCPUs (AMD EPYC).", "rev-vdW-DF2 single point of a molecule in the DFT code, with a search for lower electronic states (17 atoms): 36 s on 8 vCPUs (AMD EPYC).", "optB88-vdW single point of a molecule in the DFT code, with a search for lower electronic states (17 atoms): 35 s on 8 vCPUs (AMD EPYC).", "RPBE single point of a molecule in the DFT code, with a search for lower electronic states (17 atoms): 21 s on 8 vCPUs (AMD EPYC).", "rev-vdW-DF2 single point, with a search for lower electronic states, 2 runs (112 to 145 atoms): 385 to 560 s each on 16 vCPUs (AMD EPYC).", "optB88-vdW single point, with a search for lower electronic states, 2 runs (112 to 145 atoms): 299 to 664 s each on 16 vCPUs (AMD EPYC).", "RPBE single point, with a search for lower electronic states, 2 runs (112 to 145 atoms): 316 to 630 s each on 16 vCPUs (AMD EPYC).", "rev-vdW-DF2 single points on 4 structures in the DFT code, with a search for lower electronic states (145 atoms): 2,451 s on 16 vCPUs (AMD EPYC).", "optB88-vdW single points on 4 structures in the DFT code, with a search for lower electronic states (145 atoms): 2,665 s on 16 vCPUs (AMD EPYC).", "RPBE single points on 4 structures in the DFT code, with a search for lower electronic states (145 atoms): 2,717 s on 16 vCPUs (AMD EPYC).", "r²SCAN+rVV10 force constants by finite differences in the DFT code, 15 runs (33 to 145 atoms): 843 to 6,974 s each on 16 vCPUs (AMD EPYC, Intel Xeon).", "r²SCAN+rVV10 force constants by finite differences in the DFT code (17 atoms): 801 s on 8 vCPUs (Intel Xeon)."]}